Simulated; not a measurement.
{"formula": "BaNiIn4", "space_group": "Pmma", "property": "optical response and colour of a metal", "method": {"name": "r²SCAN", "program": "dft", "known_error": "In our tests on 21 metals, its reflectance near 633 nm missed the measured one by 4 percentage points in the median, but by 19 to 28 in copper, TiN and AuAl₂, and in an earlier test by 38 in VN."}, "notes": ["The spectrum is that of independent particles, without local fields or spin–orbit coupling. The free electrons' damping isn't calculated, but taken as 0.1 eV. The transitions between bands are smeared by 0.1 eV, and their lifetimes, which would smooth peaks and dips, are left out.", "A reflectance is a flat surface's at normal incidence, and the colour is that of its mirror reflection in daylight. They and ε are means over polarisations. The film is free-standing and has that mean ε, and the sunlight is AM1.5G. The sphere is far smaller than the wavelength, and a value for a range is a mean over photon energy.", "The lowest plasmon is taken as the first energy at which ε₁ rises through zero with an ε₂ under 2, or under 5 if that zero is sharp. The strongest peak of energy loss can lie far higher. Over 8 eV ε₁ often grazes zero, so the plasmon can be many eV wide, and another zero could have counted. Its energy hasn't been tested against measurement."], "structure": {"cell": {"a": 8.546, "b": 4.331, "c": 8.285}, "sites": [["Ba", "2e", 0.25, 0, 0.4069], ["Ni", "2e", 0.25, 0, 0.8368], ["In", "2a", 0, 0, 0], ["In", "2f", 0.25, 0.5, 0.0627], ["In", "4j", 0.0725, 0.5, 0.7238]], "relaxed_in": "r²SCAN", "starting_structure": "a calculated one from the Alexandria database"}, "values": {"unscreened_plasma_energy_of_free_electrons_eV": 3.78, "least_unscreened_plasma_energy_over_polarisations_eV": 3.44, "polarisation_of_plasmon_and_onset": "along b", "lowest_plasmon_eV": 10.96, "interband_onset_eV": null, "reflectance_percent": {"450 nm": 58, "550 nm": 60, "633 nm": 62, "650 nm": 62}, "permittivity_at_633_nm": {"ε1": -6.3, "ε2": 25}, "interband_ε2": {"0.5 eV": 38, "0.75 eV": 37, "1 eV": 45, "1.25 eV": 38, "1.5 eV": 32, "2 eV": 24, "3 eV": 14, "5 eV": 4.9}, "plasmonic_quality_−ε1/ε2_at_633_nm": 0.26, "colour_CIELAB": {"L*": 82, "a*": 1, "b*": 2, "C*": 2}, "sunlight_absorbed_by_an_opaque_piece_percent": 38, "daylight_through_a_10_nm_film_percent": 21, "width_of_hyperbolic_range_eV": 0.0, "absorption_of_a_small_sphere_in_water_um2_per_um3": {"400 to 700 nm": 14, "700 to 1350 nm": 4.2}, "mean_interband_ε2_from_800_to_2500_nm": 38}, "ground_state": {"method": "r²SCAN", "program": "dft", "energy_above_hull_meV_per_atom": 66, "magnetic_order": "none"}, "notes_on_the_results": {"notes": ["The free electrons' plasma energy is 3.78 eV (3.8 along a, 4.0 along b and 3.4 along c). The plasmon is given for light polarised along b, where the crystal conducts best. That polarisation's ε₁ first rises through zero at 0.88 eV, but with an ε₂ of 29 that is too damped to count as a plasmon. The lowest zero that is sharp, or has little loss, is the plasmon at 10.96 eV.", "Up to 8 eV, the mean ε₂ of the transitions between bands has a local peak of 46 at 1.0 eV. For light polarised along b, the ε₂ of the transitions between bands is already over 1 at 0.3 eV, the lowest energy that is looked at, so no onset is given. A clear window, in which it stays under 1 just above the plasmon, is looked for only where the plasmon lies under 5 eV.", "At 633 nm, by axis, ε is −15 + 25i along a, 2.4 + 22i along b and −6.4 + 26i along c. Depending on the polarisation, it reflects 70% along a, 54% along b and 63% along c, a contrast of 16 points.", "The absorption of a small sphere of it in water has no strong, clear peak between 0.5 and 5 eV, but rises to 99 μm² per μm³ by 5 eV. The sphere's plasmon needs ε₁ near −3.5 and a small ε₂.", "From 1.10 eV to 2.40 eV, ε₁ is negative for one polarisation and positive for another, and that is the widest of several such stretches. But to count as hyperbolic it has to be larger in size than ε₂ in both, and no such range is 0.05 eV wide. Within that stretch it comes nearest at 1.64 eV, where ε is −13 + 39i along a, 3.4 + 24i along b and 1.8 + 28i along c."]}, "run_times": {"this_property": ["r²SCAN single point with independent-particle optics (12 atoms, 192 k-points, 96-point k-mesh for the optics, 187 bands, k·p interpolation between the k-points): 4.9 min on 4 vCPUs (Intel Xeon)."]}}